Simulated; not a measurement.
{"formula": "MnIr2", "space_group": "Cm", "property": "altermagnetism and spin splitting", "method": {"name": "r²SCAN", "program": "dft", "known_error": "Its classing of a given order agreed with a second analysis for all 137 antiferromagnets in our tests, so it is as sure as the calculated order and structure."}, "notes": ["The values leave out spin–orbit coupling.", "The remaining notes are on the crystal's structure and ground state.", "r²SCAN can give a metal moments that are too large, or that the real one lacks, and can choose the wrong order.", "r²SCAN's large moments on Mn made several metals' volumes over 5% too large in our tests."], "caution": "The crystal's structure or ground state is in some doubt; see the notes after the results.", "values": {"is_altermagnet": false, "largest_spin_moment_within_a_sphere_μB": 3.69}, "structure": {"cell": {"a": 9.834, "b": 2.737, "c": 6.424, "beta": 103.56}, "sites": [["Mn", "2a", 0, 0, 0], ["Mn", "2a", 0.3246, 0, 0.6611], ["Ir", "2a", 0.0494, 0, 0.6126], ["Ir", "2a", 0.3836, 0, 0.2775], ["Ir", "2a", 0.6603, 0, 0.3284], ["Ir", "2a", 0.7216, 0, 0.9413]], "relaxed_in": "r²SCAN", "starting_structure": "a calculated one from the Alexandria database"}, "ground_state": {"method": "r²SCAN", "program": "dft", "energy_above_hull_meV_per_atom": 46, "magnetic_order": "antiferromagnetic"}, "notes_on_the_results": {"notes": ["In the calculated order, spins are opposed in all of the Mn1–Mn1 pairs at 2.74 Å and in all of the Mn2–Mn2 pairs at 2.74 Å. An element's sites are numbered as they come in the structure. The real crystal's pattern can be another.", "It isn't an altermagnet, since a translation takes one spin's atoms to the other's, which makes the two spins' bands the same at every k-point. None of the orders that were searched is one.", "The remaining notes are on the crystal's structure and ground state.", "In its magnetic order, a distortion strains the crystal by up to 0.4% and shifts atoms by up to 0.03 Å, which is averaged out in the structure that is given."]}}